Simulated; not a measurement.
{"formula": "Co2NiAl", "space_group": "I-4m2", "property": "magnetic ground state among collinear orders", "method": {"name": "r²SCAN", "program": "dft", "known_error": "On metals of V to Ni other than oxides and halides in our tests, it told rightly whether a magnet has a net moment or is an antiferromagnet in 82 of 96, made strong magnets' net moments 14% too large on average, and gave moments to 13 of 22 that have no magnetic order. Its competing phases and elements may have used any of our builds. Put on one zero, their energies agreed within 0.13 meV per atom in nine of ten, but about one magnetic run in fifty ended in another state."}, "notes": ["The moments are spins alone, and a site's is that within a sphere whose radius is about 0.4 of its atom's shortest bond.", "A label such as Co1 counts that element's sites, in the structure's order.", "Moments that are too large can reverse the polarisation's sign, as they do in iron.", "r²SCAN puts the magnetic metals Cr, Fe and Co too low in energy beside many of their compounds, so one that has been made can seem unstable, most of all where that element is among its competing phases.", "In our tests r²SCAN made most magnetic metals' net moments too large, a few by over half. A weak moment can be several times too large, and even a large one may not be real."], "caution": "Some of these results are doubtful; see the notes after them.", "structure": {"cell": {"a": 3.985, "c": 5.754}, "sites": [["Co", "2a", 0, 0, 0], ["Co", "2c", 0, 0.5, 0.25], ["Ni", "2b", 0, 0, 0.5], ["Al", "2d", 0, 0.5, 0.75]], "relaxed_in": "r²SCAN", "starting_structure": "a calculated one from the Alexandria database"}, "values": {"magnetic_order": "ferromagnetic", "kind_of_order_is_decided_in_this_method": true, "net_moment_μB_per_formula_unit": 3.89, "magnetisation_T": 0.99, "site_moments_μB": {"Co1": 1.68, "Co2": 1.93, "Ni": 0.54, "Al": -0.04}, "spin_polarisation_at_fermi_level_percent": -58, "list_of_orders": [{"order": "parallel spins", "energy_meV_per_magnetic_atom": 0}, {"order": "spins opposed in 1/4 of the Co1–Co2 pairs at 2.46 Å, half of the Co1–Co1 pairs at 3.99 Å and 3/4 of the Co1–Co2 pairs at 4.75 Å", "energy_meV_per_magnetic_atom": 45}, {"order": "spins opposed in 1/4 of the Co1–Co2 pairs at 2.46 Å, half of the Co1–Co1 pairs at 3.99 Å and 1/4 of the Co1–Co2 pairs at 4.75 Å", "energy_meV_per_magnetic_atom": 47}, {"order": "spins opposed in all of the Co1–Co2 pairs at 2.46 Å, none of the Co1–Co1 pairs at 3.99 Å and all of the Co1–Co2 pairs at 4.75 Å", "energy_meV_per_magnetic_atom": 186}]}, "ground_state": {"method": "r²SCAN", "program": "dft", "energy_above_hull_meV_per_atom": 91}, "notes_on_the_results": {"notes": ["By their coarse meshes of k-points, the list's energies can be several meV off.", "The polarisation is averaged over about 0.1 eV, and is negative since it favours the minority spin.", "The crystal's relaxation moved far from the starting structure.", "The crystal's structure is within 0.1 Å of space group F-43m.", "This is the lowest state found from 17 collinear starts. The list's distances and energies, per Co or Ni atom, are from rougher runs with fewer k-points, on the structure relaxed from parallel spins. With the two compared states relaxed and with the full k-points, the best other state lies 32 meV per Co or Ni atom higher. The list leaves out further states, from +62 up."]}}